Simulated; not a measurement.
{"formula": "YCu3Rh4O12", "space_group": "Im-3", "property": "optical response and colour of a metal", "method": {"name": "r²SCAN+U (U = 3 eV on Cu)", "program": "dft", "known_error": "In our tests on 21 metals, its reflectance near 633 nm missed the measured one by 4 percentage points in the median, but by 19 to 28 in copper, TiN and AuAl₂, and in an earlier test by 38 in VN."}, "notes": ["The spectrum is that of independent particles, without local fields or spin–orbit coupling. The free electrons' damping isn't calculated, but taken as 0.1 eV. The transitions between bands are smeared by 0.1 eV, and their lifetimes, which would smooth peaks and dips, are left out.", "A reflectance is a flat surface's at normal incidence, and the colour is that of its mirror reflection in daylight. They and ε are means over polarisations. The film is free-standing and has that mean ε, and the sunlight is AM1.5G. The sphere is far smaller than the wavelength, and a value for a range is a mean over photon energy.", "These are the figures of the magnetic order that is given, and can change much with that order. The plasma energy and colour can be far off if the moments are false.", "The lowest plasmon is taken as the first energy at which ε₁ rises through zero with an ε₂ under 2, or under 5 if that zero is sharp.", "The remaining notes are on the crystal's structure and ground state.", "r²SCAN+U can choose the wrong magnetic order, or give one to a crystal that really has none."], "caution": "The crystal's structure or ground state is in some doubt; see the notes after the results.", "structure": {"cell": {"a": 7.438}, "sites": [["Y", "2a", 0, 0, 0], ["Cu", "6b", 0, 0.5, 0.5], ["Rh", "8c", 0.25, 0.25, 0.25], ["O", "24g", 0, 0.1702, 0.3014]], "relaxed_in": "r²SCAN+U (U = 3 eV on Cu)", "starting_structure": "a calculated one from the Alexandria database"}, "values": {"unscreened_plasma_energy_of_free_electrons_eV": 1.51, "lowest_plasmon_eV": null, "interband_onset_eV": null, "reflectance_percent": {"450 nm": 38, "550 nm": 39, "633 nm": 36, "650 nm": 35}, "permittivity_at_633_nm": {"ε1": 15, "ε2": 5.6}, "interband_ε2": {"0.5 eV": 15, "0.75 eV": 8.0, "1 eV": 4.6, "1.25 eV": 2.2, "1.5 eV": 1.0, "2 eV": 6.6, "3 eV": 8.2, "5 eV": 5.6}, "colour_CIELAB": {"L*": 68, "a*": -3, "b*": 1, "C*": 3}, "sunlight_absorbed_by_an_opaque_piece_percent": 68, "daylight_through_a_10_nm_film_percent": 37, "absorption_of_a_small_sphere_in_water_um2_per_um3": {"400 to 700 nm": 12, "700 to 1350 nm": 3.2}, "mean_interband_ε2_from_800_to_2500_nm": 5.5}, "ground_state": {"method": "r²SCAN+U", "program": "dft", "energy_above_hull_meV_per_atom": 44, "magnetic_order": "ferromagnetic", "kind_of_order_is_decided_in_this_method": false}, "notes_on_the_results": {"notes": ["The mean ε₁ first rises through zero at 0.40 eV, but with an ε₂ of 19 that is too damped to count as a plasmon. The mean ε has no plasmon up to 24 eV.", "Up to 8 eV, the mean ε₂ of the transitions between bands has local peaks of 12 at 2.5 eV, 8.2 at 4.4 eV and 5.7 at 6.4 eV. It is already over 1 at 0.3 eV, the lowest energy that is looked at, so no onset is given.", "Between 0.5 and 5 eV, a small sphere of it in water absorbs with its most prominent peak at 0.81 eV, where its cross-section for each volume is 7.4 μm² per μm³ and ε is 2.2 + 7.3i. By 5 eV that cross-section has risen further, to 55. The sphere's plasmon needs ε₁ near −3.5 and a small ε₂.", "The remaining notes are on the crystal's structure and ground state.", "The magnetic order is undecided, since the lowest states are too close to rank with confidence.", "The Rh ions lie on a symmetry axis and, by a rough count from the net moment, may have their d level partly filled, and no run started from a Jahn–Teller distortion that alternates from ion to ion. So r²SCAN+U could have missed a gap that needs such a distortion, or an order of the orbitals or charges.", "The ground state's Fermi level lies about 0.6 eV below a gap of about 0.5 eV, with 3 holes between them for every 20 atoms.", "The crystal comes out as a metal with its U, which suits insulators: a U favours moments, and an order of charges or orbitals that would open a gap can be missed.", "The ground state leaves out spin–orbit coupling, which is strong on Rh, and can change or remove the moments, and with them the order and any gap."]}, "run_times": {"this_property": ["r²SCAN+U single point with independent-particle optics (20 atoms, 8×8×8 k-mesh, 201 bands, k·p interpolation between the k-points, spin-polarised): 48 s on 16 vCPUs (Intel Xeon)."]}}